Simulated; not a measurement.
{"formula": "GaTeCl", "space_group": "Pnnm", "property": "self-trapping of a carrier as a small polaron", "of": {"carrier": "electron"}, "method": {"name": "r²SCAN+rVV10 supercell at one k-point, searched from several distortions in PBEsol, with the carrier's self-interaction avoided by taking its energy from an orbital of the distorted, neutral cell and its forces from a run with a twentieth of it, and corrected for the cell's size", "program": "VASP 6.6.1, with our DFT code for the permittivities, and pydefect 0.10.1 for the correction", "known_error": "In 34 cases in oxides and halides, of which only three were free holes, it agreed with measurement on whether a carrier traps itself."}, "notes": ["The supercell has 48 atoms, and its images lie 10.0 Å apart. In that cell, at one mean-value k-point, away from Γ, VASP relaxed two starting distortions with PBEsol, and then with r²SCAN+rVV10 the lowest that stayed localised. In r²SCAN+rVV10, at that k-point, the undistorted cell's lowest empty orbital is 46% on Ga, 43% on Te and 10% on Cl, counting only what lies within spheres about the atoms, which would miss much of it if it is s-like. The electron's level is the energy of the lowest empty orbital of the distorted, neutral cell.", "A starting distortion around a single atom was calculated for Ga, and for no other element.", "The values leave out spin–orbit coupling.", "The remaining notes are on the crystal's structure and ground state.", "The gap in r²SCAN+rVV10 is typically 20 to 30% too narrow, by our tests.", "With spin–orbit coupling a gap in r²SCAN+rVV10 is usually too narrow, so it needn't be nearer the real one than the gap without."], "caution": "The crystal's structure or ground state is in some doubt; see the notes after the results.", "structure": {"cell": {"a": 5.847, "b": 14.401, "c": 4.086}, "sites": [["Ga", "4g", 0.0168, 0.1875, 0], ["Te", "4g", 0.2417, 0.3455, 0], ["Cl", "4g", 0.2622, 0.0727, 0]], "relaxed_in": "r²SCAN+rVV10", "starting_structure": "a measured one from the Crystallography Open Database"}, "values": {"trapping_energy_eV": 0.0}, "ground_state": {"method": "r²SCAN+rVV10", "program": "our DFT code", "energy_above_hull_meV_per_atom": 0, "magnetic_order": "none"}, "notes_on_the_results": {"notes": ["A localised electron is only metastable, and costs 0.03 eV more than a free one at the conduction-band bottom. So the trapping energy is given as 0, though that cost is within this method's error. Its level lies 0.67 eV below that edge, and the distortion costs 0.70 eV.", "36% of its orbital is on one Ga, with 44% in all on three Te and 8% on one Cl nearby. The Ga's bond to Cl, of 2.19 Å, lengthens by 0.10 Å, and its 3 bonds to Te, of 2.64 Å, lengthen by between 0.17 and 0.27 Å.", "These energies already include pydefect's correction for the cell's small size, mostly for the ions' polarisation beyond it. It lowers the electron's energy by 0.11 eV and deepens its level by 0.23 eV, but those parts depend on the supercell, and only the totals belong to the crystal. The correction uses a high-frequency permittivity of 4.3 to 6.7 by axis, and a static permittivity of 5.5 to 11.6 by axis.", "The remaining notes are on the crystal's structure and ground state.", "Learned potentials relaxed some other structures of this formula and put them higher, and DFT didn't calculate them, so one may still be lower."]}, "run_times": {"this_property": ["Our DFT code, r²SCAN single point, 2 runs (12 atoms): 10 s (24 k-points) and 18 s (112 k-points) on 4 vCPUs (AMD EPYC).", "Our DFT code, r²SCAN single point with band energies (12 atoms, 24 k-points, bands at 58 k-points): 9 s on 16 vCPUs (AMD EPYC).", "Our DFT code, r²SCAN single point with band energies, 2 runs (12 atoms, 24 k-points): 8 s (bands at 7 k-points) and 17 s (bands at 27 k-points) on 4 vCPUs (AMD EPYC).", "Our DFT code, r²SCAN DFPT Γ-point phonons, permittivity and Born charges with their ground state (12 atoms, 48 k-points, 210-point k-mesh for the density and further k-points of its own for the field's response): 1.7 min on 16 vCPUs (AMD EPYC).", "pydefect, finite-size charge corrections, 3 runs: 3 s each on 4 vCPUs (AMD EPYC), summing to 9 s."]}}